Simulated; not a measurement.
{"formula": "La3ZnGa", "space_group": "Cmcm", "property": "magnetic ground state among collinear orders", "method": {"name": "r²SCAN", "program": "dft", "known_error": "On metals with no moment on V to Ni or in an f shell in our tests, it told rightly whether a magnet has a net moment or is an antiferromagnet in 4 of 7, gave moments to 7 of 18 that have no magnetic order, and made weak magnets' moments several times too large. Its competing phases and elements may have used any of our builds. Put on one zero, their energies agreed within 0.13 meV per atom in nine of ten, but about one magnetic run in fifty ended in another state."}, "notes": ["The moments are spins alone, and a site's is that within a sphere whose radius is about 0.4 of its atom's shortest bond.", "A label such as La1 counts that element's sites, in the structure's order.", "The polarisation is averaged over about 0.1 eV.", "r²SCAN can give a metal moments that are too large, or that the real one lacks, and can choose the wrong order."], "caution": "Some of these results are doubtful; see the notes after them.", "values": {"magnetic_order": "ferromagnetic", "kind_of_order_is_decided_in_this_method": true, "net_moment_μB_per_formula_unit": 1.13, "magnetisation_T": 0.091, "site_moments_μB": {"La1": 0.24, "La3": 0.22, "Zn": -0.04}, "spin_polarisation_at_fermi_level_percent": 27, "list_of_orders": [{"order": "parallel spins", "energy_meV_per_magnetic_atom": 0}, {"order": "spins opposed in none of the La1–La1 pairs at 5.41 Å, none of the La3–La3 pairs at 5.41 Å and all of the La1–La3 pairs at 7.19 Å", "energy_meV_per_magnetic_atom": 7.1}, {"order": "spins opposed in half of the La3–La3 pairs at 5.41 Å (0.2 μB on only half of the La)", "energy_meV_per_magnetic_atom": 10.5}]}, "structure": {"cell": {"a": 5.419, "b": 19.719, "c": 5.411}, "sites": [["La", "4c", 0, 0.0671, 0.25], ["La", "4c", 0, 0.2493, 0.25], ["La", "4c", 0, 0.4316, 0.25], ["Zn", "4c", 0, 0.6545, 0.25], ["Ga", "4c", 0, 0.8435, 0.25]], "relaxed_in": "r²SCAN", "starting_structure": "a calculated one from the Alexandria database"}, "ground_state": {"method": "r²SCAN", "program": "dft", "energy_above_hull_meV_per_atom": 40}, "notes_on_the_results": {"notes": ["By their coarse meshes of k-points, the list's energies can be several meV off.", "This is the lowest state found from 19 collinear starts. The list's distances and energies, per magnetic atom, are from rougher runs with fewer k-points, on the structure relaxed from parallel spins. With the full k-points, and relaxed only where that promised a gain, the best other state lies 5.2 meV per magnetic atom higher. The list leaves out further states, from +11.6 up. The atoms that count as magnetic here are 2/3 of the La."]}}